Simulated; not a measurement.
{"formula": "Rb2Ac2PaSe6", "space_group": "C2/m", "property": "band gap", "method": {"name": "HSE06, without phonons or spin–orbit coupling", "program": "dft", "known_error": "We have no test on such magnets, and in our tests on four magnetic dioxides of actinides HSE06 missed the measured gap by 0.3 eV on average."}, "notes": ["Spin–orbit coupling, which is left out, splits a partly filled f shell, and may change this gap markedly.", "Coordinates of k are in the reciprocal axes of the conventional cell.", "The remaining notes are on the crystal's structure and ground state.", "Few compounds of Pa have been made, so a missing competing phase is likelier than usual.", "A partly filled 5f shell has several states in r²SCAN, and a calculation can end in one that is up to 0.1 eV per atom above the lowest, with another gap and another ranking of the magnetic orders.", "r²SCAN puts the filled 5f levels of protactinium too high and the empty ones too low, so the real gap may be much wider than r²SCAN's.", "r²SCAN+rVV10 can choose the wrong magnetic order, or give one to a crystal that really has none."], "caution": "The crystal's structure or ground state is in some doubt; see the notes after the results.", "values": {"band_gap_eV": 2.38, "gap_type": "direct", "valence_top_at": "zone-boundary point k = (0, 1, 0)", "conduction_bottom_at": "zone-boundary point k = (0, 1, 0)", "least_direct_gap_eV": 2.38, "band_gap_with_spin_orbit_eV": null}, "structure": {"cell": {"a": 7.769, "b": 13.273, "c": 8.383, "beta": 108.15}, "sites": [["Rb", "4g", 0, 0.1711, 0], ["Ac", "4h", 0, 0.3346, 0.5], ["Pa", "2c", 0, 0, 0.5], ["Se", "4i", 0.2392, 0, 0.2982], ["Se", "8j", 0.2239, 0.157, 0.7016]], "relaxed_in": "r²SCAN+rVV10", "starting_structure": "a calculated one from the Alexandria database"}, "ground_state": {"method": "r²SCAN+rVV10", "program": "dft", "energy_above_hull_meV_per_atom": 57, "band_gap_eV": 0.94, "band_gap_with_spin_orbit_eV": 0.77, "magnetic_order": "ferromagnetic", "kind_of_order_is_decided_in_this_method": false}, "notes_on_the_results": {"notes": ["Both edges belong to the majority spin.", "The valence bands are as high at Γ, to within 0.01 eV.", "HSE06 with spin–orbit coupling isn't set up here for magnets. The change that the coupling makes in r²SCAN+rVV10 would leave a gap of 2.21 eV, but what it does to this partly filled shell there needn't hold in HSE06.", "The remaining notes are on the crystal's structure and ground state.", "The ground state's moments on protactinium are the spins alone, without the orbital moments that spin–orbit coupling brings. The real moments on protactinium, and their order, may be quite different, or they may vanish.", "The magnetic order is undecided, since the lowest states are too close to rank with confidence. The spins lie 7.7 Å or more apart and hardly couple, so they would be paramagnetic at all but the lowest temperatures."]}, "run_times": {"this_property": ["HSE06 single point with band energies, 2 runs (11 atoms, 18 k-points, bands at 5 k-points, spin-polarised): 5.8 to 7.2 min each on 32 vCPUs (Intel Xeon).", "PBEsol+U single point, 2 runs (11 atoms, 8 k-points, spin-polarised): 28 to 71 s each on 4 vCPUs (Intel Xeon).", "PBEsol+U search for the lowest filling of the orbitals (11 atoms, 8 k-points, spin-polarised, light settings): 46 s on 4 vCPUs (Intel Xeon).", "Together these used 7.1 vCPU-hours."]}}